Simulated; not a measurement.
{"material": "amorphous SiO₂/largely crystalline HfO₂ with an oxide layer of 75% Al and 25% Ac", "family": "dipole layers between amorphous silica and largely crystalline hafnia", "design": {"dopant": "Ac", "codopant": "Al", "share": 75}, "added_cations_1e14_per_cm2": {"Ac": 1.81, "Al": 5.44}, "method": "Learned potentials made this structure. NEP89 quenched the two films, and PET-MAD relaxed them, and then, with every mass set to 25 u, melted the middle of the stack at 5000 K, held it at 3200 K for 4.5 ps, cooled it to 1400 K in 9 ps and then to 100 K, and relaxed it. r²SCAN at 500 eV (PAW, Γ point, dipole correction) then relaxed it for up to 12 steps, towards 0.12 eV/Å. Atoms tagged 0 stayed where the potentials put them, and those tagged 2 moved as one body. The undoped stacks' and crystalline oxides' values were calculated beforehand in the DFT code, with the same PAW files. A threshold shift is the vacuum step of a blank, which is the same stack with a layer of HfO₂, less this stack's.", "check_against_measurements": "This method missed its check: for six elements, differences between mean shifts were 0.32 V off, where 0.25 was allowed and predicting no change gives 0.44. That supports a large change's direction, and not its size. The other quantities are unchecked. No measured shift was compared for Ac. Measured with Al alone, in other stacks: +40 mV for each 10¹⁴/cm² (Suarez-Segovia et al., IEEE Electron Device Letters), and +0.12 V for 0.56 nm of its oxide (Zheng et al., IEEE Transactions on Electron Devices, 2022).", "limits": "There is no silicon channel, gate metal or fixed charge, and the layer was put at the interface by hand. The potentials have no explicit long-range electrostatics. PET-MAD's energies favour large dipoles more than r²SCAN's do, so it probably exaggerates differences between layers. The slab's free faces can set its gap. The melt's height is fixed by an assumed volume for each oxide, which the added thickness mostly repeats.", "note": "This is one small glass. Its step scatters from glass to glass by 0.6 to 1.2 V, depending on the layer, so only the mean of many is a prediction. A state's shares are as the DFT code divides it among the atoms, and another division would give other shares.", "zero_of_the_shifts": "The blank only adds HfO₂ to HfO₂, which should shift nothing, yet its vacuum step lies 0.26 ± 0.05 V from that of the stack with no layer, for an unknown cause. So the zero of these shifts is unsure by about that much, and those from the blank were mostly more negative than the measured ones. This layer's mean shift is negative from the blank and positive from the stack with no layer, so the calculation doesn't show which way it moves a threshold.", "threshold_shift_of_all_cells_V": {"mean": -0.082, "standard_error": 0.082, "cells": 128, "mean_from_the_stack_with_no_layer": 0.183}, "r2SCAN": {"vacuum_step_hafnia_less_silica_eV": -0.944, "slab_gap_eV": 4.074, "highest_filled_state_shares": {"O": 0.95, "Si": 0.01, "Hf": 0.0, "Al": 0.01, "Ac": 0.02}, "lowest_empty_state_shares": {"O": 0.39, "Si": 0.0, "Hf": 0.61, "Al": 0.0, "Ac": 0.0}, "threshold_shift_V": -0.758, "largest_force_left_eV_per_angstrom": 0.646, "dopants": {"Ac": {"effective_coordination_number": 4.27, "oxygen_bond_angstrom": 2.474, "share_of_its_oxygens_on_Si": 0.5, "share_of_its_oxygens_on_Hf": 0.4}, "Al": {"effective_coordination_number": 4.61, "oxygen_bond_angstrom": 1.825, "share_of_its_oxygens_on_Si": 0.48, "share_of_its_oxygens_on_Hf": 0.52}}, "Si_O_Si_bridges": 42, "oxygens_on_one_Si": 13, "O_O_bonds": 0}, "structure_from_the_learned_potentials": {"cell_angstrom": [10.5, 10.5, 29.0], "elements": "O O O O O Si Si Si Si O Si Si O O O O O O O O Si Si O O Si Si O O O O Si O O Si Si O O Si O O Si Si Si Si O Si O O O O O O Si Si O O O Si O O O O O Si O O O O O Si O O Hf O Hf Hf Hf Hf O O O O O O O O O O O Hf O O O O O O O O O O O O O O Hf Hf Hf O O O O O Hf Hf Hf O O O O O Hf Hf Hf Hf Hf Hf O Hf O Hf Hf O O O O O Hf Hf O O Hf O O O Al O O O O O O O O O O Al O Al O Al Al Ac Al Ac", "tags": "01101001111001001110010101100011110000111111101110000111000000000011100122111121112121122122212112121221121221212121121212212222112211112122211211111111111111111111", "positions_angstrom": [[1.5, 6.109, 8.788], [1.552, 2.918, 12.732], [9.776, 9.242, 11.864], [9.453, 1.032, 5.461], [0.143, 7.234, 13.177], [4.208, 8.184, 6.466], [9.647, 2.476, 6.256], [0.322, 7.843, 14.703], [0.351, 7.995, 11.757], [6.28, 2.412, 12.5], [8.089, 4.498, 9.676], [3.072, 6.487, 8.654], [7.533, 4.379, 8.157], [9.497, 8.749, 14.954], [8.498, 3.562, 5.842], [2.8, 2.696, 7.78], [2.234, 1.777, 10.052], [1.931, 8.293, 11.611], [7.877, 3.904, 15.38], [9.347, 2.106, 7.819], [7.524, 4.675, 6.571], [0.855, 3.025, 14.272], [7.769, 8.031, 7.9], [3.609, 1.368, 12.118], [6.704, 9.218, 7.93], [10.454, 6.397, 9.048], [8.096, 6.352, 15.68], [3.265, 4.152, 5.696], [8.193, 6.123, 6.186], [9.105, 8.671, 5.66], [2.07, 1.749, 11.694], [7.896, 2.976, 10.366], [9.34, 0.496, 9.933], [7.28, 1.849, 11.36], [9.963, 10.041, 5.972], [0.976, 9.902, 5.453], [5.645, 8.907, 6.744], [2.952, 1.328, 8.645], [6.356, 0.676, 10.707], [0.803, 0.721, 11.811], [4.615, 6.616, 15.036], [4.829, 1.828, 13.12], [9.795, 0.309, 11.473], [3.512, 8.046, 11.257], [9.632, 5.022, 9.338], [2.338, 2.895, 6.223], [2.051, 3.212, 15.398], [3.59, 6.86, 10.132], [0.392, 6.53, 15.748], [3.351, 7.867, 7.819], [0.69, 3.065, 6.091], [9.98, 10.101, 7.594], [4.397, 5.188, 6.334], [5.156, 10.32, 10.017], [5.954, 9.072, 9.348], [4.569, 7.543, 12.335], [5.934, 4.643, 6.131], [2.359, 10.478, 6.068], [3.961, 5.355, 7.902], [3.424, 9.337, 5.646], [2.252, 0.192, 7.7], [2.692, 1.472, 5.473], [4.458, 0.77, 8.908], [8.807, 7.499, 6.793], [10.143, 7.243, 7.656], [4.354, 6.725, 5.719], [10.3, 7.231, 10.44], [10.424, 1.746, 14.639], [7.372, 5.526, 10.661], [9.003, 0.622, 8.376], [7.481, 0.161, 7.946], [3.999, 9.552, 10.825], [3.949, 5.027, 23.118], [5.099, 3.276, 23.543], [8.156, 8.538, 19.393], [5.726, 3.306, 18.092], [0.382, 3.222, 18.151], [7.881, 8.354, 15.987], [10.348, 3.286, 23.547], [1.456, 10.208, 19.897], [2.971, 7.273, 17.293], [1.803, 3.309, 19.812], [2.656, 3.284, 23.494], [9.503, 3.311, 19.643], [5.419, 5.028, 21.729], [9.331, 10.328, 19.738], [9.232, 6.86, 19.294], [5.418, 8.529, 21.727], [10.345, 10.285, 23.542], [5.624, 10.458, 17.958], [7.903, 10.284, 23.492], [7.945, 8.533, 21.535], [5.42, 1.531, 21.724], [4.432, 1.802, 18.381], [2.654, 10.281, 23.49], [1.656, 8.665, 14.95], [1.76, 4.811, 17.698], [2.698, 1.536, 21.535], [6.926, 1.656, 17.765], [2.696, 8.535, 21.53], [6.937, 5.058, 17.845], [5.096, 10.28, 23.54], [5.093, 6.778, 23.542], [3.279, 5.623, 15.233], [5.482, 6.602, 18.452], [1.284, 10.286, 22.017], [2.838, 1.25, 19.436], [7.947, 5.032, 21.537], [10.344, 6.782, 23.543], [4.163, 8.152, 14.905], [7.902, 6.786, 23.493], [3.976, 9.97, 19.227], [6.537, 3.28, 22.017], [8.2, 1.574, 19.42], [1.287, 3.286, 22.019], [6.528, 8.405, 18.029], [6.824, 6.681, 19.926], [7.948, 1.535, 21.536], [6.774, 10.406, 19.764], [7.906, 3.283, 23.494], [2.685, 5.246, 19.479], [3.946, 8.529, 23.115], [9.197, 8.533, 23.12], [8.396, 5.102, 19.316], [6.533, 6.78, 22.018], [9.2, 5.032, 23.121], [2.652, 6.785, 23.486], [3.952, 1.53, 23.118], [1.458, 6.807, 19.88], [0.105, 10.37, 18.161], [6.535, 10.281, 22.017], [0.168, 8.535, 21.73], [3.999, 7.017, 19.685], [6.867, 3.259, 19.853], [9.535, 1.576, 17.689], [4.479, 4.731, 18.797], [9.2, 1.535, 23.122], [2.584, 8.447, 19.292], [0.17, 1.538, 21.731], [2.698, 5.03, 21.533], [1.282, 6.784, 22.014], [6.751, 10.168, 16.163], [1.67, 9.261, 17.58], [0.168, 5.034, 21.728], [3.682, 3.812, 15.227], [9.088, 9.072, 17.578], [4.307, 3.121, 13.837], [1.514, 1.482, 17.98], [5.722, 5.763, 14.178], [9.586, 4.583, 17.414], [8.556, 1.147, 12.214], [10.393, 4.32, 14.432], [5.516, 6.535, 16.409], [4.238, 9.959, 16.479], [6.7, 8.526, 14.326], [2.854, 8.819, 16.222], [5.202, 3.85, 16.213], [9.386, 5.055, 15.678], [5.289, 0.559, 13.998], [6.646, 5.122, 15.791], [1.957, 6.047, 16.456], [8.178, 1.631, 15.097], [5.374, 9.619, 14.992], [6.782, 7.018, 12.364]]}, "structure_after_r2SCAN": {"cell_angstrom": [10.5, 10.5, 29.0], "elements": "O O O O O Si Si Si Si O Si Si O O O O O O O O Si Si O O Si Si O O O O Si O O Si Si O O Si O O Si Si Si Si O Si O O O O O O Si Si O O O Si O O O O O Si O O O O O Si O O Hf O Hf Hf Hf Hf O O O O O O O O O O O Hf O O O O O O O O O O O O O O Hf Hf Hf O O O O O Hf Hf Hf O O O O O Hf Hf Hf Hf Hf Hf O Hf O Hf Hf O O O O O Hf Hf O O Hf O O O Al O O O O O O O O O O Al O Al O Al Al Ac Al Ac", "tags": "01101001111001001110010101100011110000111111101110000111000000000011100122111121112121122122212112121221121221212121121212212222112211112122211211111111111111111111", "positions_angstrom": [[1.5, 6.109, 8.788], [1.428, 3.058, 12.528], [9.678, 9.29, 11.749], [9.453, 1.032, 5.461], [0.148, 7.305, 13.004], [4.208, 8.184, 6.466], [9.647, 2.476, 6.256], [0.268, 8.062, 14.474], [0.274, 8.073, 11.602], [6.217, 2.654, 12.193], [8.135, 4.512, 9.65], [3.072, 6.487, 8.654], [7.533, 4.379, 8.157], [9.472, 9.002, 14.624], [8.498, 3.562, 5.842], [2.8, 2.696, 7.78], [2.148, 1.748, 9.987], [1.834, 8.458, 11.367], [7.786, 4.284, 15.171], [9.347, 2.106, 7.819], [7.524, 4.675, 6.571], [0.861, 3.174, 14.127], [7.769, 8.031, 7.9], [3.546, 1.505, 12.017], [6.704, 9.218, 7.93], [10.45, 6.376, 9.012], [8.089, 6.728, 15.309], [3.265, 4.152, 5.696], [8.193, 6.123, 6.186], [9.105, 8.671, 5.66], [1.993, 1.828, 11.622], [7.981, 2.984, 10.277], [9.332, 0.547, 9.919], [7.276, 1.92, 11.266], [9.963, 10.041, 5.972], [0.976, 9.902, 5.453], [5.645, 8.907, 6.744], [2.952, 1.328, 8.645], [6.399, 0.663, 10.684], [0.771, 0.746, 11.808], [4.551, 7.079, 14.342], [4.76, 2.222, 12.897], [9.758, 0.377, 11.464], [3.402, 8.04, 11.297], [9.681, 4.982, 9.284], [2.338, 2.895, 6.223], [2.131, 3.538, 15.094], [3.61, 6.901, 10.14], [0.34, 6.765, 15.502], [3.351, 7.867, 7.819], [0.69, 3.065, 6.091], [9.98, 10.101, 7.594], [4.397, 5.188, 6.334], [5.174, 10.328, 10.038], [5.956, 9.063, 9.352], [4.189, 7.364, 12.53], [5.934, 4.643, 6.131], [2.359, 10.478, 6.068], [3.961, 5.355, 7.902], [3.424, 9.337, 5.646], [2.252, 0.192, 7.7], [2.692, 1.472, 5.473], [4.458, 0.77, 8.908], [8.807, 7.499, 6.793], [10.143, 7.243, 7.656], [4.354, 6.725, 5.719], [10.198, 7.277, 10.332], [10.594, 1.821, 14.558], [7.454, 5.587, 10.602], [9.003, 0.622, 8.376], [7.481, 0.161, 7.946], [4.198, 9.467, 11.006], [3.937, 5.457, 22.742], [5.087, 3.706, 23.166], [8.131, 8.941, 19.014], [5.706, 3.735, 17.682], [0.37, 3.65, 17.863], [7.805, 8.709, 15.63], [10.337, 3.716, 23.17], [1.432, 10.627, 19.522], [2.975, 7.653, 16.979], [1.787, 3.738, 19.47], [2.645, 3.714, 23.117], [9.482, 3.714, 19.353], [5.408, 5.458, 21.352], [9.314, 10.744, 19.362], [9.206, 7.278, 18.956], [5.407, 8.959, 21.35], [10.334, 10.715, 23.165], [5.598, 10.888, 17.634], [7.892, 10.713, 23.116], [7.934, 8.963, 21.158], [5.408, 1.961, 21.347], [4.436, 2.232, 18.066], [2.642, 10.711, 23.113], [1.631, 8.847, 14.655], [1.751, 5.204, 17.344], [2.686, 1.966, 21.158], [6.915, 2.066, 17.401], [2.685, 8.965, 21.153], [6.871, 5.518, 17.456], [5.084, 10.71, 23.163], [5.082, 7.208, 23.165], [3.243, 6.055, 14.788], [5.428, 7.027, 17.975], [1.273, 10.716, 21.64], [2.822, 1.668, 19.069], [7.936, 5.462, 21.161], [10.333, 7.212, 23.166], [4.141, 8.659, 14.601], [7.89, 7.216, 23.116], [3.959, 10.404, 18.909], [6.526, 3.71, 21.64], [8.189, 2.005, 19.062], [1.276, 3.716, 21.642], [6.518, 8.802, 17.644], [6.77, 7.104, 19.529], [7.937, 1.965, 21.159], [6.758, 10.819, 19.412], [7.894, 3.713, 23.117], [2.691, 5.688, 19.104], [3.935, 8.959, 22.739], [9.185, 8.962, 22.744], [8.338, 5.528, 18.954], [6.522, 7.209, 21.641], [9.188, 5.462, 22.745], [2.641, 7.214, 23.109], [3.94, 1.959, 22.741], [1.452, 7.241, 19.517], [0.09, 10.785, 17.786], [6.524, 10.711, 21.64], [0.157, 8.965, 21.354], [3.999, 7.436, 19.305], [6.846, 3.702, 19.462], [9.516, 2.017, 17.367], [4.463, 5.138, 18.416], [9.189, 1.965, 22.745], [2.585, 8.863, 18.926], [0.158, 1.968, 21.354], [2.686, 5.46, 21.156], [1.271, 7.214, 21.637], [6.747, 10.54, 15.835], [1.663, 9.676, 17.205], [0.156, 5.464, 21.352], [3.678, 4.262, 14.785], [9.055, 9.49, 17.193], [4.218, 3.662, 13.296], [1.492, 1.912, 17.635], [5.818, 6.091, 13.792], [9.515, 4.992, 17.175], [8.519, 1.232, 12.173], [10.27, 4.371, 14.318], [5.43, 6.98, 15.907], [4.201, 10.374, 16.226], [6.627, 8.92, 13.935], [2.859, 9.187, 15.878], [5.132, 4.256, 15.821], [9.309, 5.366, 15.428], [5.233, 1.09, 13.921], [6.568, 5.565, 15.405], [1.995, 6.428, 16.092], [8.262, 2.013, 14.964], [5.348, 10.045, 14.726], [6.777, 7.33, 11.994]]}, "run_times": ["melt and quench of 2 cells with the learned potential PET-MAD, 64 runs (164 atoms): 2,962 to 7,570 s each on 4 vCPUs (AMD EPYC).", "r²SCAN relaxation, 128 runs (164 atoms): 256 to 1,338 s each on 16 vCPUs (AMD EPYC, Intel Xeon).", "HSE06 single point, 4 runs (164 atoms): 573 to 1,251 s each on 16 vCPUs (AMD EPYC, Intel Xeon)."]}